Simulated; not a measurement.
{"formula": "Ca5Au2Bi", "space_group": "I4/mcm", "property": "relaxed structure and formation energy", "method": {"name": "r²SCAN", "program": "dft", "known_error": "On alloys and other crystals with few anions or none in our tests, it missed measured formation enthalpies by 0.05 eV per atom and volumes by 1.5% on average. Its competing phases and elements may have used any of our builds. Put on one zero, their energies agreed within 0.13 meV per atom in nine of ten, but about one magnetic run in fifty ended in another state."}, "notes": ["A learned potential took the relaxation's first steps, and DFT finished it. No distortion of lower symmetry was looked for, except any that an order of spins or orbitals brings, so the crystal may be unstable against one.", "The values with spin–orbit coupling rest on a further run, with no atom moved and the spins started along c. All the others leave it out.", "The hull is built from a list of measured and predicted phases of these elements, in the same method. Most of those were relaxed by a learned potential and then loosely by DFT, which in a few left the potential's cell as it was.", "In our tests the cohesive energies of 22 transition metals missed by 0.4 eV per atom on average, and a compound carries its elements' errors in proportion.", "Without spin–orbit coupling, which lowers free atoms of Tl, Pb, Bi and Po, the cohesive energy is too high.", "The states at the Fermi level are averaged over about 0.1 eV.", "A label such as Ca1 counts that element's sites, in the structure's order.", "The formation energy is relative to fcc Ca, fcc Au and rhombohedral Bi.", "Our list of phases has no other structure of this formula, so none was compared."], "caution": "Some of these results are doubtful; see the notes after them.", "structure": {"cell": {"a": 8.026, "c": 14.677}, "sites": [["Ca", "4c", 0, 0, 0], ["Ca", "16l", 0.1687, 0.6687, 0.1369], ["Au", "8h", 0.3726, 0.8726, 0], ["Bi", "4a", 0, 0, 0.25]], "relaxed_in": "r²SCAN", "before_relaxation": {"source": "a calculated one, made by putting other elements into a structure from the Materials Project or the Crystallography Open Database and relaxing it with the learned potential PET-OMat", "space_group": "I4/mcm", "cell": {"a": 8.102, "c": 14.708}, "sites": [["Ca", "4c", 0, 0, 0], ["Ca", "16l", 0.167, 0.667, 0.1374], ["Au", "8h", 0.3712, 0.8712, 0], ["Bi", "4a", 0, 0, 0.25]]}}, "values": {"formation_energy_eV_per_atom": -0.802, "energy_above_hull_meV_per_atom": 19, "cohesive_energy_eV_per_atom": 3.24, "band_gap_eV": 0.0, "states_at_fermi_level_per_eV_per_atom": 0.5, "unenhanced_sommerfeld_coefficient_mJ_per_K2_per_mol_of_atoms": 1.18, "density_g_per_cm3": 5.64, "volume_Å3_per_atom": 29.54, "magnetic_order": "ferromagnetic", "kind_of_order_is_decided_in_this_method": true, "net_moment_μB_per_formula_unit": 0.36, "formation_energy_with_spin_orbit_eV_per_atom": -0.804, "band_gap_with_spin_orbit_eV": 0.0, "states_at_fermi_level_with_spin_orbit_per_eV_per_atom": 0.57, "dimensions_of_bonding": 3, "is_polar": false, "nearest_neighbours_Å": {"Au–Au": 2.89, "Ca–Au": 3.06, "Ca–Bi": 3.41}, "neighbours": {"Ca1": "4 Au at 3.16 Å, 8 Ca at 3.60 Å and 2 Bi at 3.67 Å", "Ca2": "3 Au (1 at 3.06 and 2 at 3.13 Å), 2 Bi at 3.41 Å and 4 Ca (2 at 3.60, 1 at 3.80 and 1 at 3.83 Å)", "Au": "1 Au at 2.89 Å and 8 Ca (2 at 3.06, 4 at 3.13 and 2 at 3.16 Å)", "Bi": "10 Ca (8 at 3.41 and 2 at 3.67 Å)"}, "lowest_mixture_of_other_formulas": [{"formula": "Ca5Au3", "space_group": "I4/mcm", "share_of_atoms": 0.667, "formation_energy_eV_per_atom": -0.71, "structure_is_from": "the Materials Project"}, {"formula": "Ca5Bi3", "space_group": "Pnma", "share_of_atoms": 0.333, "formation_energy_eV_per_atom": -1.042, "structure_is_from": "the Materials Project"}], "energy_above_that_mixture_meV_per_atom": 19}, "notes_on_the_results": {"notes": ["The relaxed crystal is itself among the listed phases, one from Alexandria.", "DFT often gives a metal weak moments that the real one lacks, so this one's may not be real."]}, "run_times": {"relaxation_and_ground_state": ["The learned potential PET-MAD, first guess at the structure, which DFT may not use (16 atoms): 8 s on 4 vCPUs (Intel Xeon).", "r²SCAN single point, 7 runs (16 atoms): from 12 s (75 k-points, light settings) to 28 s (3×3×3 k-mesh, spin-polarised) on 4 vCPUs (AMD EPYC), summing to 2.4 min.", "r²SCAN single point, 5 runs (spin-polarised): from 20 s (16 atoms, 200 k-points) to 49 s (32 atoms, 36 k-points, light settings) on 16 vCPUs (AMD EPYC), summing to 2.5 min.", "r²SCAN relaxation (16 atoms, 5×5×5 k-mesh, 6 steps): 19 s on 16 vCPUs (AMD EPYC).", "r²SCAN single point with band energies (16 atoms, 200 k-points, bands at 61 k-points, spin-polarised): 43 s on 16 vCPUs (AMD EPYC).", "r²SCAN single point with density of states (16 atoms, 75 k-points, 600-point k-mesh for the density of states, spin-polarised): 24 s on 16 vCPUs (AMD EPYC).", "r²SCAN+SOC single point with density of states (16 atoms, 75 k-points, 600-point k-mesh for the density of states): 1.9 min on 16 vCPUs (AMD EPYC).", "Together these used 1.7 vCPU-hours."]}}